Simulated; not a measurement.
{"formula": "AsSeI", "space_group": "P2_1/c", "property": "relaxed structure and ground state", "method": {"name": "r²SCAN", "program": "dft", "spin_orbit_shift_from": {"band gap": "r²SCAN+SOC", "formation energy": "r²SCAN+SOC"}, "in_general": "The crystal is relaxed with density functional theory in a plane-wave PAW code, using r²SCAN, a meta-GGA functional, with spin. DFT starts from a learned potential's guess (PET-MAD or PET-OMat) where that lies near the starting structure, and from the starting structure too where the guess goes far. A few collinear magnetic orders are tried wherever a moment survives, and the relaxation keeps the starting symmetry unless such an order lowers it. All this is at 0 K, for perfectly ordered crystals, without zero-point energy, spin–orbit coupling, a Hubbard U or long-range dispersion forces."}, "structure": {"cell": {"a": 9.271, "b": 4.268, "c": 13.408, "beta": 132.06}, "sites": [["As", "4e", 0.214, 0.1714, 0.3617], ["Se", "4e", 0.0853, 0.569, 0.1887], ["I", "4e", 0.3582, -0.0138, 0.0794]], "relaxed_in": "r²SCAN", "starting_structure": "a measured one from the Crystallography Open Database", "before_relaxation": {"space_group": "P2_1/c", "cell": {"a": 8.839, "b": 4.189, "c": 12.729, "beta": 129.99}, "sites": [["As", "4e", 0.2187, 0.1378, 0.3608], ["Se", "4e", 0.0844, 0.5389, 0.1814], ["I", "4e", 0.3577, 0.0106, 0.0819]]}}, "values": {"volume_Å3_per_atom": 32.82, "density_g_per_cm3": 4.74, "formation_energy_eV_per_atom": -0.184, "cohesive_energy_eV_per_atom": 2.4, "band_gap_eV": 1.77, "least_direct_gap_eV": 1.85, "formation_energy_with_spin_orbit_eV_per_atom": -0.18, "band_gap_with_spin_orbit_eV": 1.72, "magnetic_order": "none"}, "measured": ["Measured at an unlisted temperature: a = 8.839 Å, b = 4.189 Å, c = 12.729 Å and β = 129.99° (Doklady Akademii Nauk SSSR 251, 1396, 1980; COD 1530126). The relaxed volume is 9.1% larger. In the measured cell, the relaxed fractional coordinates put every atom within 0.16 Å of its measured place."], "notes_on_the_results": {"notes": ["Relaxed AsSeI: space group P2_1/c, 12 atoms in the primitive cell, 32.82 Å³ per atom, 4.74 g/cm³", "Neighbours: As has 2 Se at 2.42 and 2.44 Å and 1 I at 2.69 Å [AsSe₂I trigonal pyramid]. Se has 2 As at 2.42 and 2.44 Å (97° apart). I has 1 As at 2.69 Å.", "The strongest bonds, judged by their lengths, form chains, and the shortest contact between those is As–I at 3.74 Å.", "Formation energy: −0.184 eV per atom, from black As (space group Cmce, not its usual form), trigonal Se (space group P3_121) and solid I₂ (space group Cmce).", "Magnetism: no moments survive from a start with parallel spins.", "Band gap (r²SCAN): 1.77 eV, indirect, from Γ to the zone-boundary point k = (0.5, 0, 0). The least direct gap is 1.85 eV, at the zone-boundary point k = (0.5, 0, 0). Here k is in the reciprocal axes of the conventional cell.", "Band gap in r²SCAN, with spin–orbit coupling: 1.72 eV, against 1.77 eV without it. With it the least direct gap is 1.81 eV.", "In r²SCAN the coupling raises the formation energy by 0.004 eV per atom, to −0.180."]}, "run_times": {"this_calculation": ["r²SCAN single point, 2 runs (12 atoms): 9 s (16 k-points) and 56 s (24 k-points, spin-polarised) on 4 vCPUs (Intel Xeon).", "r²SCAN relaxation (12 atoms, 24 k-points, 14 steps): 3.1 min on 4 vCPUs (Intel Xeon).", "r²SCAN relaxation (12 atoms, 108 k-points, 2 steps): 13 s on 16 vCPUs (AMD EPYC).", "r²SCAN single point with band energies (12 atoms, 24 k-points, bands at 77 k-points): 42 s on 16 vCPUs (Intel Xeon).", "r²SCAN single point with band energies, 2 runs (12 atoms, 24 k-points): 14 s (bands at 20 k-points) and 31 s (bands at 31 k-points) on 4 vCPUs.", "r²SCAN+SOC single point with band energies (12 atoms, 16 k-points, bands at 14 k-points): 39 s on 16 vCPUs (AMD EPYC).", "Together these used 45 vCPU-minutes."]}}